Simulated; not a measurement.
{"series": "A free film of polar orthorhombic (Pca2₁) Hf0.5Zr0.5O2 with (011) faces, 8 layers of cations thick, at its crystal's own lattice, with 1 × (H2O taken up) on each face of the cell", "what_changes": "what cancels the polarisation's bound charge", "about": "These values are gathered from the members' own records, and the series may have further members that aren't given here. A pair of members is compared in the methods that have both. The methods disagree on it if two put it in opposite orders, each by more than any stated margin, and it's otherwise too close to tell if one is within that margin. Signs are counted likewise. A percentage is null where the mean size is within the margin. Agreement between methods doesn't show that they're right.", "quantities": [{"quantity": "the film's energy over the compound's usual crystal, against free H2O at 0 K, in meV per cation", "methods_and_checks": [{"for": ["nothing"], "about": "Single points, in VASP unless another code is named, on r²SCAN+rVV10 structures that the learned potential PET-MAD searched, at 0 K with static nuclei. One-shot HSE06 is HSE06's energy and levels on r²SCAN+rVV10's orbitals, without self-consistency. r²SCAN+rVV10's adsorption energies of water, with no vibrations, against 10 heats measured on oxides' powders: 39% off on average (our mark is 25%), and 10 are too large in size; the changes between them are 59% off (mark 50%), and 26 of 33 go the right way. This missed our marks. r²SCAN+rVV10's adsorption energies of water and ammonia, with no vibrations, against 6 from thermal desorption off single faces of TiO2 and MgO: 24% off on average (our mark is 25%), and 5 are too large in size; the changes between them are 40% off (mark 50%), and 6 of 6 go the right way. This met our marks. r²SCAN+rVV10's surface energies with water, against 7 measured on powders: 62% off on average (our mark is 25%), and 0 are too large in size; the changes between them are 92% off (mark 50%), and 13 of 17 go the right way. This missed our marks. A search with twice the effort, from another seed, found a lower form, by over 0.02 J/m², in 3 of 34 films with an ending or moved ions that keep their phase. The largest gain was 0.09 J/m², or 8% of their mean surface energy. The records give the forms so found, but a film with no such start may have missed as much."}, {"for": ["1 × (H⁺ taken off on the polarisation's positive face and H⁺ added on its negative one)"], "about": "Single points, in VASP unless another code is named, on r²SCAN+rVV10 structures that the learned potential PET-MAD searched, at 0 K with static nuclei. One-shot HSE06 is HSE06's energy and levels on r²SCAN+rVV10's orbitals, without self-consistency. It hasn't been checked against measurements. A search with twice the effort, from another seed, found a lower form, by over 0.02 J/m², in 3 of 34 films with an ending or moved ions that keep their phase. The largest gain was 0.09 J/m², or 8% of their mean surface energy. The records give the forms so found, but a film with no such start may have missed as much."}], "members": [{"member": "nothing", "note": "A film that we count as having left this phase is 0.10 J/m² lower in r²SCAN+rVV10. Its faces have over 11 μC/cm² of uncancelled charge. Any faces with which it leaves its phase are passed over, so its faces needn't be those that it has at other thicknesses. The bare film that its change counts from is only metastable, 0.35 J/m² over one that has left the phase, in r²SCAN+rVV10.", "r²SCAN+rVV10": 376.8, "r²SCAN": 333.6, "PBEsol": 312.5, "LDA": 324.6, "one-shot HSE06": 319.1}, {"member": "1 × (H⁺ taken off on the polarisation's positive face and H⁺ added on its negative one)", "note": "The bare film that its change counts from is only metastable, 0.35 J/m² over one that has left the phase, in r²SCAN+rVV10.", "r²SCAN+rVV10": 338.5, "r²SCAN": 298.2, "PBEsol": 274.7, "LDA": 285.2, "one-shot HSE06": 291.1}], "agreement": {"margin": 3.0, "all methods": {"on_each_member's_sign": {"agree": 2, "disagree": 0}, "on_each_pair's_order": {"agree": 1, "disagree": 0}}, "r²SCAN against r²SCAN+rVV10": {"on_each_member's_sign": {"agree": 2, "disagree": 0}, "on_each_pair's_order": {"agree": 1, "disagree": 0}, "mean_difference": -41.8, "mean_absolute_difference_as_percent_of_the_mean_size": 11.7, "mean_absolute_difference_in_changes_between_members_as_percent_of_their_mean_size": 7.6}, "PBEsol against r²SCAN+rVV10": {"on_each_member's_sign": {"agree": 2, "disagree": 0}, "on_each_pair's_order": {"agree": 1, "disagree": 0}, "mean_difference": -64.1, "mean_absolute_difference_as_percent_of_the_mean_size": 17.9, "mean_absolute_difference_in_changes_between_members_as_percent_of_their_mean_size": 1.3}, "LDA against r²SCAN+rVV10": {"on_each_member's_sign": {"agree": 2, "disagree": 0}, "on_each_pair's_order": {"agree": 1, "disagree": 0}, "mean_difference": -52.8, "mean_absolute_difference_as_percent_of_the_mean_size": 14.7, "mean_absolute_difference_in_changes_between_members_as_percent_of_their_mean_size": 2.9}, "one-shot HSE06 against r²SCAN+rVV10": {"on_each_member's_sign": {"agree": 2, "disagree": 0}, "on_each_pair's_order": {"agree": 1, "disagree": 0}, "mean_difference": -52.5, "mean_absolute_difference_as_percent_of_the_mean_size": 14.7, "mean_absolute_difference_in_changes_between_members_as_percent_of_their_mean_size": 26.9}}}, {"quantity": "the film's gap, in eV", "methods_and_checks": ["Single points, in VASP unless another code is named, on r²SCAN+rVV10 structures that the learned potential PET-MAD searched, at 0 K with static nuclei. One-shot HSE06 is HSE06's energy and levels on r²SCAN+rVV10's orbitals, without self-consistency. The crystals' ionisation energies in HSE06, one-shot or self-consistent, against 9 from photoemission on oxides and GaN: 7% off on average (our mark is 10%), and 3 are too large in size; the changes between them are 71% off (mark 50%), and 24 of 27 go the right way. This missed our marks. A search with twice the effort, from another seed, found a lower form, by over 0.02 J/m², in 3 of 34 films with an ending or moved ions that keep their phase. The largest gain was 0.09 J/m², or 8% of their mean surface energy. The records give the forms so found, but a film with no such start may have missed as much. With hydrogen on the faces, the levels depend on which of several nearly tied arrangements is lowest. In 33 of our first 94 watered films with several forms, those within 0.1 eV of each other differed by over 0.5 eV in the vacuum's step, and by up to 1.9 eV, or 30% of an ionisation energy. One-shot gaps are wider than self-consistent ones by 10% in TiO2, 32% in CeO2, and within 5% of them in our other compounds that had both."], "members": [{"member": "nothing", "note": "A film that we count as having left this phase is 0.10 J/m² lower in r²SCAN+rVV10. Its faces have over 11 μC/cm² of uncancelled charge. Any faces with which it leaves its phase are passed over, so its faces needn't be those that it has at other thicknesses. The bare film that its change counts from is only metastable, 0.35 J/m² over one that has left the phase, in r²SCAN+rVV10.", "r²SCAN+rVV10": 3.26, "one-shot HSE06": 4.5}, {"member": "1 × (H⁺ taken off on the polarisation's positive face and H⁺ added on its negative one)", "note": "The bare film that its change counts from is only metastable, 0.35 J/m² over one that has left the phase, in r²SCAN+rVV10.", "r²SCAN+rVV10": 4.21, "one-shot HSE06": 5.44}], "agreement": {"margin": 0.05, "one-shot HSE06 against r²SCAN+rVV10": {"on_each_member's_sign": {"agree": 2, "disagree": 0}, "on_each_pair's_order": {"agree": 1, "disagree": 0}, "mean_difference": 1.24, "mean_absolute_difference_as_percent_of_the_mean_size": 33.1, "mean_absolute_difference_in_changes_between_members_as_percent_of_their_mean_size": 1.1}}}, {"quantity": "the vacuum's level beside the polarisation's negative face, over that beside its positive one, in eV", "methods_and_checks": ["Single points, in VASP unless another code is named, on r²SCAN+rVV10 structures that the learned potential PET-MAD searched, at 0 K with static nuclei. One-shot HSE06 is HSE06's energy and levels on r²SCAN+rVV10's orbitals, without self-consistency. It hasn't been checked against measurements. A search with twice the effort, from another seed, found a lower form, by over 0.02 J/m², in 3 of 34 films with an ending or moved ions that keep their phase. The largest gain was 0.09 J/m², or 8% of their mean surface energy. The records give the forms so found, but a film with no such start may have missed as much. With hydrogen on the faces, the levels depend on which of several nearly tied arrangements is lowest. In 33 of our first 94 watered films with several forms, those within 0.1 eV of each other differed by over 0.5 eV in the vacuum's step, and by up to 1.9 eV, or 30% of an ionisation energy."], "members": [{"member": "nothing", "note": "A film that we count as having left this phase is 0.10 J/m² lower in r²SCAN+rVV10. Its faces have over 11 μC/cm² of uncancelled charge. Any faces with which it leaves its phase are passed over, so its faces needn't be those that it has at other thicknesses. The bare film that its change counts from is only metastable, 0.35 J/m² over one that has left the phase, in r²SCAN+rVV10.", "r²SCAN+rVV10": 2.01, "r²SCAN": 2.01, "PBEsol": 1.83, "LDA": 1.84}, {"member": "1 × (H⁺ taken off on the polarisation's positive face and H⁺ added on its negative one)", "note": "The bare film that its change counts from is only metastable, 0.35 J/m² over one that has left the phase, in r²SCAN+rVV10.", "r²SCAN+rVV10": -0.26, "r²SCAN": -0.26, "PBEsol": -0.18, "LDA": -0.15}], "agreement": {"margin": 0.05, "all methods": {"on_each_member's_sign": {"agree": 2, "disagree": 0}, "on_each_pair's_order": {"agree": 1, "disagree": 0}}, "r²SCAN against r²SCAN+rVV10": {"on_each_member's_sign": {"agree": 2, "disagree": 0}, "on_each_pair's_order": {"agree": 1, "disagree": 0}, "mean_difference": 0.0, "mean_absolute_difference_as_percent_of_the_mean_size": 0.0, "mean_absolute_difference_in_changes_between_members_as_percent_of_their_mean_size": 0.0}, "PBEsol against r²SCAN+rVV10": {"on_each_member's_sign": {"agree": 2, "disagree": 0}, "on_each_pair's_order": {"agree": 1, "disagree": 0}, "mean_difference": -0.05, "mean_absolute_difference_as_percent_of_the_mean_size": 11.5, "mean_absolute_difference_in_changes_between_members_as_percent_of_their_mean_size": 11.5}, "LDA against r²SCAN+rVV10": {"on_each_member's_sign": {"agree": 2, "disagree": 0}, "on_each_pair's_order": {"agree": 1, "disagree": 0}, "mean_difference": -0.03, "mean_absolute_difference_as_percent_of_the_mean_size": 12.3, "mean_absolute_difference_in_changes_between_members_as_percent_of_their_mean_size": 12.3}}}, {"quantity": "the polar shift in the film's middle, as a percentage of the crystal's", "methods_and_checks": ["Single points, in VASP unless another code is named, on r²SCAN+rVV10 structures that the learned potential PET-MAD searched, at 0 K with static nuclei. One-shot HSE06 is HSE06's energy and levels on r²SCAN+rVV10's orbitals, without self-consistency. It hasn't been checked against measurements. A search with twice the effort, from another seed, found a lower form, by over 0.02 J/m², in 3 of 34 films with an ending or moved ions that keep their phase. The largest gain was 0.09 J/m², or 8% of their mean surface energy. The records give the forms so found, but a film with no such start may have missed as much. With hydrogen on the faces, the levels depend on which of several nearly tied arrangements is lowest. In 33 of our first 94 watered films with several forms, those within 0.1 eV of each other differed by over 0.5 eV in the vacuum's step, and by up to 1.9 eV, or 30% of an ionisation energy."], "members": [{"member": "nothing", "note": "A film that we count as having left this phase is 0.10 J/m² lower in r²SCAN+rVV10. Its faces have over 11 μC/cm² of uncancelled charge. Any faces with which it leaves its phase are passed over, so its faces needn't be those that it has at other thicknesses. The bare film that its change counts from is only metastable, 0.35 J/m² over one that has left the phase, in r²SCAN+rVV10.", "r²SCAN+rVV10": 61.0}, {"member": "1 × (H⁺ taken off on the polarisation's positive face and H⁺ added on its negative one)", "note": "The bare film that its change counts from is only metastable, 0.35 J/m² over one that has left the phase, in r²SCAN+rVV10.", "r²SCAN+rVV10": 105.0}]}]}